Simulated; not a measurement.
{"formula": "Ba2SnO4", "space_group": "I4/mmm", "property": "effective masses", "method": {"name": "r²SCAN without spin–orbit coupling or phonons, as the bare bands' conductivity masses, averaged over each edge's carriers at 300 K", "program": "The DFT code and BoltzTraP2 26.3.1", "known_error": "In our tests against HSE06 with spin–orbit coupling, r²SCAN's mean masses were 8% off for the electrons of 12 semiconductors and 13% off for the holes of nine, which were mostly too light."}, "notes": ["A carrier's mass is the harmonic mean over directions.", "The distance to the next band is the least at one k-point, among the states within 0.1 eV of the edge.", "Coordinates of k are in the reciprocal axes of the conventional cell.", "The remaining notes are on the crystal's structure and ground state.", "The gap in r²SCAN is typically 20 to 30% too narrow, by our tests."], "values": {"electron_mass_mₑ": 0.41, "electron_masses_by_direction_mₑ": {"in the ab plane": 0.4, "along c": 0.43}, "electron_density_of_states_mass_mₑ": 0.4, "effective_density_of_conduction_states_at_300_K_per_cm3": 6.4e+18, "conduction_bottom_at": "Γ", "distance_to_the_next_conduction_band_eV": 1.11, "hole_mass_mₑ": 2.2, "hole_masses_by_direction_mₑ": {"in the ab plane": 2.7, "along c": 1.7}, "hole_density_of_states_mass_mₑ": 5.8, "effective_density_of_valence_states_at_300_K_per_cm3": 3.5e+20, "valence_top_at": "near k = (0.32, 0, 0)", "distance_to_the_next_valence_band_eV": 0.15}, "structure": {"cell": {"a": 4.159, "c": 13.311}, "sites": [["Ba", "4e", 0, 0, 0.3538], ["Sn", "2a", 0, 0, 0], ["O", "4c", 0, 0.5, 0], ["O", "4e", 0, 0, 0.1552]], "relaxed_in": "r²SCAN", "starting_structure": "a measured one from the Crystallography Open Database"}, "ground_state": {"method": "r²SCAN", "program": "dft", "energy_above_hull_meV_per_atom": 0, "magnetic_order": "none"}, "run_times": {"this_property": ["r²SCAN single point with band energies, 5 runs (7 atoms, 72 k-points): from 2 s (bands at 19 k-points) to 8 s (bands at 255 k-points) on 4 vCPUs (AMD EPYC), summing to 23 s.", "r²SCAN single point with band energies, 2 runs (7 atoms, 72 k-points, bands at 320 k-points): 4 to 5 s each on 16 vCPUs (AMD EPYC).", "BoltzTraP2, band interpolation and Boltzmann transport (7 atoms, 6 bands, 574 irreducible k-points): 41 s on 4 vCPUs (AMD EPYC).", "Together these used 6.7 vCPU-minutes."]}}